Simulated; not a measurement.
{"formula": "MgZnS2", "space_group": "Pmc2_1", "property": "point defect", "of": {"defect": "Zn vacancy"}, "method": {"name": "r²SCAN supercell at one k-point, searched from several starting structures in PBEsol, corrected for its size, and set against HSE06's band edges", "program": "VASP 6.6.1, with our DFT code for the band edges and the permittivity, and pydefect 0.10.1 for the correction", "known_error": "This sort of defect wasn't checked systematically, but donors' levels deeper than 0.1 eV were 0.4 eV from measured ones on average, and anion vacancies' 0.6 eV, and localised holes were up to 0.8 eV too deep; formation energies were 0.5 eV off for Schottky and Frenkel pairs, nearly all in halides, and a like calculation of neutral oxygen vacancies was 0.8 eV off."}, "notes": ["Charges from +4 to −2 were calculated, in a supercell of 48 atoms whose images lie 10.1 Å apart. There, at one mean-value k-point, away from Γ, VASP relaxed 49 defect structures with PBEsol, and then, with r²SCAN, the best at each charge that the defect held. A relaxation stops, often at its first step in the second functional, once it is predicted to gain under 4 meV more in the first or 8 meV in the second, and that gain is counted. One that runs out of steps may have up to 50 meV left. The size correction (after Kumagai and Oba) uses a static permittivity of 7.1 to 7.6 by axis.", "The remaining notes are on the crystal's structure and ground state.", "The gap in r²SCAN is typically 20 to 30% too narrow, by our tests."], "caution": "Some of these results are doubtful; see the notes after them.", "structure": {"cell": {"a": 3.906, "b": 6.795, "c": 6.368}, "sites": [["Mg", "2a", 0, 0.1708, 0], ["Zn", "2b", 0.5, 0.336, 0.5], ["S", "2a", 0, 0.1737, 0.3853], ["S", "2b", 0.5, 0.3434, 0.8679]], "relaxed_in": "r²SCAN", "starting_structure": "a calculated one from the Alexandria database"}, "values": {"host_band_gap_eV": 3.88, "stable_charges": [3, 2, 0, -1, -2], "further_charges_may_be_stable": true, "transition_levels": [{"charges": "+3/+2", "above_valence_band_eV": 0.28, "below_conduction_band_eV": 3.6}, {"charges": "+2/0", "above_valence_band_eV": 0.8, "below_conduction_band_eV": 3.08}, {"charges": "0/-1", "above_valence_band_eV": null, "below_conduction_band_eV": null}, {"charges": "-1/-2", "above_valence_band_eV": 1.9, "below_conduction_band_eV": 1.98, "kind": "hole localised at the defect"}], "formation_energy_with_fermi_level_at_valence_band_top_eV": {"+4": 1.42, "+3": 0.98, "+2": 1.27, "0": 2.87, "-1": 3.77, "-2": 5.67}, "formation_energy_with_fermi_level_in_mid_gap_eV": 1.79, "growth_for_these_energies": {"favours_the_defect": "most", "chemical_potentials_from_elements_at_0_K_eV": {"Zn": -1.96}, "in_equilibrium_with": ["the phases into which the crystal would decompose, in its place", "elemental S", "solid ZnS from the Materials Project"]}, "opposite_growth": {"chemical_potentials_from_elements_at_0_K_eV": {"Zn": 0.0}, "in_equilibrium_with": ["the phases into which the crystal would decompose, in its place", "elemental Zn"], "adds_to_formation_energy_eV": 1.96}, "unpaired_electrons": {"+3": 1, "+2": 0, "0": 0, "-1": 1, "-2": 0}, "capture_of_a_carrier": {"charge_before": -1, "captures": "electron", "zero_phonon_line_eV": 1.98, "relaxation_energy_eV": 0.47, "mean_phonon_energy_meV": 33, "huang_rhys_factor": 14.3, "classical_barrier_to_nonradiative_capture_eV": 1.2, "emission_peak_if_radiative_eV": 1.51, "emission_width_at_300_K_eV": 0.39}}, "ground_state": {"method": "r²SCAN", "program": "our DFT code", "energy_above_hull_meV_per_atom": 26, "magnetic_order": "none"}, "notes_on_the_results": {"notes": ["Aligned by the mean electrostatic potential, HSE06's valence-band top lies 0.45 eV below r²SCAN's, and its conduction-band bottom 0.13 eV above r²SCAN's, whose gap is 3.30 eV with the supercell's settings. Unless it is said below, a deep level stays put while those edges move, so its depth changes by that edge's shift.", "The level (+2/0) takes more than one electron at once, and there the charge +1 lies at most 0.80 eV higher (which is what a free hole adds to the charge of 0), so the size of any negative U isn't known. The level (0/−1) isn't settled, since if the localised hole comes out too deep, it comes out too near the valence band. The crossing (0/−2) doesn't depend on that, and lies 1.40 eV above the valence-band top. At the level (−1/−2) the hole is localised on a single S (one with 2 Mg and 1 Zn neighbours). Its energy is taken from the orbital that it empties, in the distorted cell with that orbital filled, since r²SCAN would spread it out, and moves with the valence-band top from r²SCAN to HSE06.", "At a charge of −2, its 4 nearest S (at first 2.35 Å away) move by under 0.05 Å on average. At a charge of 0, one S atom nearby moves 1.3 Å towards the site, and then has 1 S at 2.12 Å and 2 Mg at 2.54 to 2.57 Å. At a charge of +2, one S atom nearby moves 2.1 Å, into the empty site, and then has 2 S at 2.09 Å. At a charge of +3, with one unpaired electron and 81% of the atoms' spin on two S, one S atom nearby moves 2.4 Å, into the empty site, and then has 2 S at 2.08 Å. At a charge of −1 the defect has the localised hole. 74% of its orbital is on one S. The S's bond to Zn, of 2.26 Å, lengthens by 0.10 Å, and its 2 bonds to Mg, of 2.36 Å, lengthen by 0.11 Å. The S moves 0.24 Å relative to those neighbours.", "At a charge of +4 it or the atoms near it can rearrange, but the best such structure that was found misses being stable by 0.43 eV where it comes nearest: one S atom nearby moves 2.2 Å, into the empty site, and then has 2 S at 1.98 to 2.10 Å, while one other S atom moves 1.8 Å towards the site, and 4 atoms have between them formed 3 S–S bonds of 1.98 to 2.11 Å.", "These energies put the crystal 26 meV per atom above its competing phases of other formulas, which is within the functional's error, so it is taken as level with them, which narrows the chemical potentials' range or fixes them.", "At a charge of −1 the defect can capture an electron from the conduction-band bottom, which frees 1.98 eV. The atoms then move, by 2.8 amu^½ Å in mass-weighted distance, and give 0.47 eV to phonons, so the emission peaks at 1.51 eV. Of that relaxation, 0.12 eV is the correction for the cell's size, mostly for the ions' polarisation beyond it. The motion and its forces are only those within the cell. By the forces that set off that motion, the phonons' mean energy is 33 meV, and so the Huang–Rhys factor is 14. That makes the band 0.30 eV wide at half its height in the cold, and 0.39 eV at 300 K. The two states' parabolas cross 1.2 eV up, which is the classical barrier to capture without light. Any error in HSE06's gap passes into these energies. Stiff modes rule the phonons' mean energy, so the Huang–Rhys factor is a lower bound. In our tests in GaN, this method's emission peaks were 0.15 to 0.9 eV too low.", "At a charge of +4 and +2 at least one starting structure didn't settle, or rearranged the whole cell, and is left out. At a charge of 0 or above, the vacancy's holes can bond the anions around it in many ways. So further starting structures brought those anions together, or moved one towards the empty site. The most promising new structures, if any, were also relaxed in r²SCAN, and count where it finds them clearly lower. A still lower one isn't ruled out. That near the valence-band top, and at so high a charge, (+3/+2) may not lie in the gap at all, given the error of the correction for the cell's size.", "These numbers aren't settled, and are only for information. Counted from the valence-band top, the runs put the level (0/−1) at 0.90 eV.", "With the Fermi level less than 1.05 eV below the conduction-band bottom its energy is below zero, so it would form until it had pushed the Fermi level back.", "The size correction reaches 3.2 eV, so the energy at a charge of +4 and +3 is less sure. The level (+3/+2) lies inside r²SCAN's own valence band, and would leave the gap if it moved with that edge to HSE06's. Only the nearest neighbours are listed, so longer bonds may be left out. HSE06 often makes so wide a gap too narrow, by a few tenths of an eV or, in the widest, by over 2 eV, so levels may lie further from one edge or both than is given, and one just inside the true gap may be missed. The edges' error also passes into the formation energies of charged states, and of those with a shallow or localised carrier."]}, "run_times": {"this_property": ["Our DFT code, r²SCAN single point (8 atoms, 54 k-points): 7 s on 4 vCPUs (AMD EPYC).", "Our DFT code, HSE06 single point with band energies (8 atoms, 45 k-points, bands at 1 k-point): 25 s on 16 vCPUs (AMD EPYC).", "Our DFT code, r²SCAN single point with band energies (8 atoms, 128 k-points, bands at 4 k-points): 10 s on 4 vCPUs (AMD EPYC).", "Our DFT code, r²SCAN DFPT Γ-point phonons, permittivity and Born charges with their ground state (8 atoms, 54 k-points, further k-points of its own for the field's response): 44 s on 16 vCPUs (Intel Xeon).", "pydefect, finite-size charge corrections, 53 runs: 1 to 4 s each on 4 vCPUs (AMD EPYC), summing to 2.5 min.", "Its runs, timed or not, include those on the perfect crystal, and any on an element, but not those behind its hull of competing phases."]}}